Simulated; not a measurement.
{"formula": "Al8SbAs7", "space_group": "F-43m", "property": "a dopant's or impurity's charge states, levels and formation energy", "of": {"defect": "In on Al's site", "site": ["Al", "16e", 0.6246, 0.6246, 0.6246]}, "series": ["Guests on Al's site in Al8SbAs7 (F-43m)", "In on Al's site in different crystals"], "results": {"r²SCAN": {"method": {"name": "r²SCAN supercell at one k-point, searched from several starting structures in PBEsol, corrected for its size, and set against HSE06's band edges, with the energies of the states that are stable or nearly so from a larger supercell of 128 atoms at four k-points", "program": "VASP 6.6.1 for the supercells and the alignment of the band edges, and our DFT code for the host's permittivities, gap in HSE06 and competing phases, with our own scripts for the search, the relaxations and the size correction", "known_error": "As it's run here, against 16 measured levels of s and p elements on a site (12 in Si or Ge), this method was 0.09 eV off on average, or 7% of the gap (34% at worst), where guessing mid-gap is 31% off. That passed our mark. It gave no value for 2 more. The tests of the method as it's run here weren't blind: the calculation, and our rules for which values count, were refined after results on those cases had been seen, though nothing was fitted to them. Formation energies were checked only for 8 interstitial 3d metals in Si, and were 0.43 eV (16%) from measured ones on average, and mostly too low.", "formation_energies": "They are VASP's, all raised by 0.01 eV, which is our DFT code's difference from it on single points at a charge of 0, each with its own elements. That is because VASP's PAW files here are lighter."}, "values": {"host_band_gap_in_HSE06_eV": 1.65, "stable_charges": [0], "transition_levels": [], "formation_energy_with_fermi_level_at_valence_band_top_eV": {"0": 0.39}, "formation_energy_with_fermi_level_in_mid_gap_eV": 0.39, "growth_for_these_energies": {"favours_the_defect": "most", "chemical_potentials_from_elements_at_0_K_eV": {"In": 0.0, "Al": -0.04}, "in_equilibrium_with": ["the phases into which the crystal would decompose, in its place", "solid InSb from the Materials Project", "solid AlSb from the Materials Project"]}}, "bader_charges": {"method": "Bader's partition of r²SCAN's density in our DFT code, on VASP's structures and spins, in units of e. They are usually much smaller than formal charges.", "by_the_cell's_charge": {"0": {"guest": 0.85, "atom_that_it_replaces": 2.09, "nearest_neighbours": [{"element": "As", "count": 4, "mean_charge": -1.8, "in_the_perfect_crystal": -2.09}]}}}, "second_code": {"method": "Our DFT code repeated the stable states in r²SCAN as single points on VASP's structures and spins, with its own PAW files and its own energies of the elements. It then searched each for a lower electronic state, with the spin free and the atoms held. The structures, the band edges, any change in a larger supercell and any hydrogen-like estimate are taken from the first calculation, so those aren't checked.", "formation_energy_from_the_elements_in_mid_gap": {"VASP_eV": 0.42, "dft_eV": 0.44, "difference_as_percent": 3.1}, "search_by_charge": {"0": "It found no state more than 0.05 eV lower."}}}, "HSE06": {"method": {"name": "HSE06 supercell at one k-point, with the atoms relaxed from where r²SCAN left them after a search in PBEsol, and corrected for its size, with r²SCAN's changes of energy in a larger supercell of 128 atoms at four k-points", "program": "Our DFT code, after the semilocal runs in VASP 6.6.1, with our own scripts for the search, the relaxations and the size correction", "known_error": "As it's run here, against 18 measured levels of s and p elements on a site (13 in Si or Ge), this method was 0.08 eV off on average, or 9% of the gap (36% at worst), and mostly too high, where guessing mid-gap is 32% off. That passed our mark. The tests of the method as it's run here weren't blind: the calculation, and our rules for which values count, were refined after results on those cases had been seen, though nothing was fitted to them."}, "values": {"host_band_gap_eV": 1.66, "stable_charges": [0], "transition_levels": []}}, "DD-RSH-CAM": {"method": {"name": "DD-RSH-CAM supercell at one k-point, with the atoms relaxed from where r²SCAN left them after a search in PBEsol, and corrected for its size, with r²SCAN's changes of energy in a larger supercell of 128 atoms at four k-points", "program": "Our DFT code, after the semilocal runs in VASP 6.6.1, with our own scripts for the search, the relaxations and the size correction", "known_error": "As it's run here, against 16 measured levels of s and p elements on a site (13 in Si or Ge), this method was 0.10 eV off on average, or 10% of the gap (42% at worst), and mostly too high, where guessing mid-gap is 31% off. That passed our mark. It gave no value for 2 more. The tests of the method as it's run here weren't blind: the calculation, and our rules for which values count, were refined after results on those cases had been seen, though nothing was fitted to them."}, "values": {"host_band_gap_eV": 1.78, "stable_charges": [0], "transition_levels": []}}}, "agreement": "The functionals r²SCAN, HSE06 and DD-RSH-CAM agree that this defect stays neutral, with no donor or acceptor level. These results aren't independent: the hybrids start from r²SCAN's structures and spins, or from each other's, and try no other charge, and r²SCAN takes HSE06's band edges.", "formation_energy_from_the_elements_in_mid_gap": {"about": "The guest comes from its element at 0 K, and any atom that it replaces returns to its own, so no compound limits their chemical potentials. The Fermi level is in the middle of HSE06's gap, and each method has its own lowest charge there. The elements have r²SCAN's structures and magnetic orders in each method, but for weak moments and moves worth under 0.05 eV, and any change that r²SCAN found in a larger supercell is added in each. Unless it's noted otherwise, the r²SCAN and rev-vdW-DF2 values are VASP's, shifted by our DFT code's difference from it on single points in r²SCAN. The HSE06 value comes from the same code and supercells as its levels, with no dispersion forces. The rev-vdW-DF2 value comes from single points in VASP on r²SCAN's structures and spins, at each charge within 0.5 eV of the lowest in r²SCAN. HSE06's and rev-vdW-DF2's formation energies haven't been checked against measurements.", "r²SCAN": {"program": "VASP, shifted towards our DFT code", "charge": 0, "energy_eV": 0.44}, "HSE06": {"program": "our DFT code", "charge": 0, "energy_eV": 0.51, "by_charge_with_fermi_level_at_valence_band_top_eV": {"0": 0.51}}, "rev-vdW-DF2": {"program": "VASP, shifted towards our DFT code", "charge": 0, "energy_eV": 0.68}, "agreement": {"on_the_sign": "they agree", "spread_eV": 0.24, "spread_as_percent_of_the_mean_size": 44}}, "explaining_quantities": {"about": "These are for the first supercell, and the charges that came out stable, except those whose energy is only an estimate. Each functional relaxes from the last one's structure, and stops once it's predicted to gain under 8 meV more (16 in r²SCAN, after its first step), so distances may be a few hundredths of an Å off its own minimum, or still the last one's. One k-point can split bonds that should be equal, by as much as 6% for a soft centre in a narrow gap, and so a splitting of that size doesn't show a real distortion. A guest's move off its site may be false too. Orbitals are Kohn–Sham ones at the supercell's one k-point, which misses the band edges, and count from that functional's own valence-band top with no correction for the cell's charge, so they aren't transition levels. The nearest atoms needn't all be bonded.", "host_band_edges_on_r²SCAN's_structure_with_the_mean_potentials_aligned": {"r²SCAN": {"valence_band_top_eV": 0.0, "conduction_band_bottom_eV": 1.37}, "HSE06": {"valence_band_top_eV": -0.25, "conduction_band_bottom_eV": 1.4}}, "host_static_permittivity_in_r²SCAN_principal_values": [10.5, 10.5, 10.5], "r²SCAN": {"moments_and_shares": "within VASP's atomic spheres", "nearest_atoms_of_the_replaced_atom_Å": {"As": [2.48, 2.48, 2.48, 2.49]}, "by_charge": {"0": {"no_atom_moved_in_this_functional": true, "nearest_atoms_Å": {"As": [2.63, 2.63, 2.63, 2.63]}, "guest_off_its_site_Å": 0.02, "largest_move_of_a_host_atom_Å": 0.17, "the_cell's_moment_μB": 0, "highest_filled_orbital": {"eV": -0.16, "percent_on_the_guest": 0}, "lowest_empty_orbital": {"eV": 1.82, "percent_on_the_guest": 2}}}}, "HSE06": {"moments_and_shares": "Hirshfeld's and Voronoi's, in our DFT code", "nearest_atoms_of_the_replaced_atom_Å": {"As": [2.48, 2.49, 2.49, 2.49]}, "by_charge": {"0": {"nearest_atoms_Å": {"As": [2.61, 2.62, 2.62, 2.62]}, "guest_off_its_site_Å": 0.02, "largest_move_of_a_host_atom_Å": 0.15, "the_cell's_moment_μB": 0, "highest_filled_orbital": {"eV": -0.17, "percent_on_the_guest": 0}, "lowest_empty_orbital": {"eV": 2.13, "percent_on_the_guest": 1}}}}, "DD-RSH-CAM": {"moments_and_shares": "Hirshfeld's and Voronoi's, in our DFT code", "nearest_atoms_of_the_replaced_atom_Å": {"As": [2.48, 2.49, 2.49, 2.49]}, "by_charge": {"0": {"nearest_atoms_Å": {"As": [2.62, 2.62, 2.62, 2.62]}, "guest_off_its_site_Å": 0.02, "largest_move_of_a_host_atom_Å": 0.15, "the_cell's_moment_μB": 0, "highest_filled_orbital": {"eV": -0.18, "percent_on_the_guest": 0}, "lowest_empty_orbital": {"eV": 2.24, "percent_on_the_guest": 1}}}}}, "structure": {"host": {"relaxed_in": "r²SCAN", "relaxed_by": "our DFT code", "cell": {"a": 11.485}, "sites": [["Al", "16e", 0.13, 0.13, 0.13], ["Al", "16e", 0.6246, 0.6246, 0.6246], ["Sb", "4a", 0, 0, 0], ["As", "4b", 0.5, 0.5, 0.5], ["As", "24g", 0.5005, 0.25, 0.25]], "starting_structure": "an ordered model of a disordered alloy, made by putting other elements into a structure from the Materials Project or the Crystallography Open Database and relaxing it with the learned potential PET-OMat"}, "defect_in_r²SCAN": {"supercell_vectors_Å": [[0.0, 11.485, 0.0], [-11.485, 0.0, 0.0], [0.0, 0.0, 11.485]], "the_16_nearest_atoms_from_the_guest_by_charge_Å": {"0": [["As", -1.53, -1.53, -1.49], ["As", -1.52, 1.5, 1.54], ["As", 1.5, -1.52, 1.54], ["As", 1.53, 1.52, -1.51], ["Al", -2.9, -0.02, -2.87], ["Al", -0.02, -2.9, -2.87], ["Al", 0.05, 2.83, -2.95], ["Al", 2.83, 0.05, -2.95], ["Al", 2.89, 2.89, 0.02], ["Al", -2.97, 2.82, 0.08], ["Al", 2.83, -2.97, 0.08], ["Al", -2.9, -2.9, 0.02], ["Al", 2.89, -0.02, 2.91], ["Al", -0.02, 2.89, 2.92], ["Al", 0.05, -2.97, 2.85], ["Al", -2.97, 0.04, 2.85]]}}}, "notes": {"on all the methods": ["Charges from +2 to −2 were calculated, in a supercell of 64 atoms whose images lie 11.5 Å apart. There, at one mean-value k-point, away from Γ, VASP relaxed 38 defect structures with PBEsol, and then, with r²SCAN, the best at each charge that the defect held. A relaxation stops, often at its first step in the second functional, once it is predicted to gain under 4 meV more in the first or 8 meV in the second (16 after its first step), and that gain is counted. One that runs out of steps may have up to 50 meV left. The size correction (after Kumagai and Oba) uses a static permittivity of 10.5. Of the structures in PBEsol, 4 began from random distortions on the reported site, at a charge of 0. Where PBEsol left other forms near the best there, the lowest few were relaxed in r²SCAN too. That stage found no clearly lower state that is counted. Each of two sites of Al had its own search through the charges. The numbers here are for the site Al2, on which the defect costs least in r²SCAN, to within 0.1 eV, in mid-gap.", "The levels on the other site are only for information, and are from r²SCAN's energies in the first supercell, counted from HSE06's valence-band top. On Al1 it costs 0.15 eV more in mid-gap, and has no level in the gap.", "An electron that might trap itself beside it wasn't sought.", "Only the nearest neighbours are listed, so longer bonds may be left out.", "An element's sites are numbered in the order in which the structure lists them.", "Every value leaves out spin–orbit coupling, which in r²SCAN narrows the host's gap by 0.13 eV (9%).", "The host was relaxed with its symmetry kept. On a coarser k-mesh that both codes took, VASP's gap with the supercell's PAW files differs from our DFT code's in HSE06 by +0.020 eV (+1.2%), and in DD-RSH-CAM by +0.085 eV (+4.8%). The conduction-band bottom is set by our DFT code's gap, so depths below it from VASP's cells would change by as much against VASP's own.", "DD-RSH-CAM's share of exact exchange comes from the electronic permittivity in r²SCAN, and wasn't made self-consistent. Fitted to the screening in the random-phase approximation on r²SCAN's bands, its inverse range is 1.18 Å⁻¹.", "The search can still miss a lower structure. In 91 settled defects of a random sample, twelve further random starting structures at each charge that they held lowered the least energy at some Fermi level by over 0.1 eV in 11, in r²SCAN's first supercell. The median of those falls was 0.4 eV (17% of the gap), and the largest 1.9 eV. Counting unstable charges too, 27 of 424 states fell by over 0.1 eV. This record's values include no such further random structures.", "To scale any error here, 0.1 eV is 6% of this crystal's gap in HSE06. The tests and other runs of ours that the methods' notes cite mostly used earlier builds of the programs."], "on r²SCAN": ["Aligned by the mean electrostatic potential, HSE06's valence-band top lies 0.25 eV below r²SCAN's, and its conduction-band bottom 0.03 eV above r²SCAN's, whose gap is 1.37 eV with the supercell's settings. Unless it is said below, a deep level stays put while those edges move, so its depth changes by that edge's shift.", "With r²SCAN, VASP also relaxed the states that are stable or nearly so in a larger supercell, of 128 atoms whose images lie 16.2 Å apart, and corrected them likewise. That changed their energies by 0.00 eV at 0. In that cell they and the perfect crystal were last relaxed with four k-points in place of one, which by itself changed their energies by up to 0.01 eV. The results include those changes, while the structures are the first cell's. Any other charge takes the change of the nearest one that was repeated. Counting from the valence-band top, the first cell alone gave no level in the gap.", "The defect is neutral at every Fermi level, with no level in the gap.", "At a charge of 0, it has 4 As at 2.63 Å, where Al had 4 As at 2.48 Å.", "These energies put the crystal 20 meV per atom above its competing phases of other formulas, which is within the functional's error, so it is taken as level with them, which narrows the chemical potentials' range or fixes them.", "The chemical potentials rest on energies at 0 K in r²SCAN, by our DFT code, of the elements, the host and any competing phases, each relaxed within its symmetry and searched for lower magnetic states in small cells. Those phases were picked from lists of known and predicted crystals by earlier calculations and learned potentials' estimates, so one may have been missed. Unmeasured cells that seem to be only the host with a little of the guest weren't counted.", "The formation energy depends only on the difference between the two chemical potentials, and other pairs may give the same."], "on HSE06": ["Our DFT code then relaxed the perfect cell and one of the defect's structures in HSE06, on the same lattice. The perfect cell's atoms moved by up to 0.01 Å, which gained 0.00 eV, and the defect's structures were given the same moves beforehand. The valence-band top and the gap of 1.66 eV are HSE06's by our DFT code for the crystal's own cell, whose atoms were relaxed likewise, but on a k-mesh and with its symmetry kept. That widened the gap by 0.01 eV.", "At each structure's end our DFT code searched for a lower electronic state, with the net spin free. The atoms were held in that search, so it can miss a state that is lower only once they have moved. For the states that count it found none more than 0.03 eV lower.", "With r²SCAN, VASP also relaxed the states that are stable or nearly so in a larger supercell, of 128 atoms whose images lie 16.2 Å apart, and corrected them likewise. That changed their energies by 0.00 eV at 0. In that cell they and the perfect crystal were last relaxed with four k-points in place of one, which by itself changed their energies by up to 0.01 eV. HSE06 wasn't run in that cell, and its energies at those charges are given the same changes. Any other charge takes the change of the nearest one that was repeated.", "The defect is neutral at every Fermi level, with no level found in the gap. No positive state was found to be stable in the gap. No negative state was found to be stable in the gap.", "Counting from the valence-band top, the study from r²SCAN's energies, in HSE06's gap of 1.65 eV on r²SCAN's structure, has no level in the gap.", "At a charge of 0, it has 4 As at 2.61 Å, where Al had 4 As at 2.49 Å.", "The defect's own relaxation in HSE06 gained 0.01 eV at 0."], "on DD-RSH-CAM": ["Our DFT code then relaxed the perfect cell and one of the defect's structures in DD-RSH-CAM, on the same lattice. The perfect cell's atoms moved by up to 0.01 Å, which gained 0.00 eV, and the defect's structures were given the same moves beforehand. The valence-band top and the gap of 1.78 eV are DD-RSH-CAM's by our DFT code for the crystal's own cell, whose atoms were relaxed likewise, but on a k-mesh and with its symmetry kept. That hardly changed the gap. DD-RSH-CAM's share of exact exchange falls from 100% at short range to 12% at long range, which is the inverse of the crystal's electronic permittivity, and is half way between at 0.4 Å.", "At each structure's end our DFT code searched for a lower electronic state, with the net spin free. The atoms were held in that search, so it can miss a state that is lower only once they have moved. For the states that count it found none more than 0.03 eV lower.", "With r²SCAN, VASP also relaxed the states that are stable or nearly so in a larger supercell, of 128 atoms whose images lie 16.2 Å apart, and corrected them likewise. That changed their energies by 0.00 eV at 0. In that cell they and the perfect crystal were last relaxed with four k-points in place of one, which by itself changed their energies by up to 0.01 eV. DD-RSH-CAM wasn't run in that cell, and its energies at those charges are given the same changes. Any other charge takes the change of the nearest one that was repeated.", "The defect is neutral at every Fermi level, with no level found in the gap. No positive state was found to be stable in the gap. No negative state was found to be stable in the gap.", "Counting from the valence-band top, the study from r²SCAN's energies, in HSE06's gap of 1.7 eV, has no level in the gap.", "At a charge of 0, it has 4 As at 2.62 Å, where Al had 4 As at 2.48 Å.", "The defect's own relaxation in DD-RSH-CAM gained 0.00 eV at 0."]}, "run_times": ["HSE06 single point, with a search for lower states, in our DFT code (64 atoms): 121 s on 8 vCPUs (AMD EPYC).", "HSE06 relaxation, with a search for lower states, in our DFT code, 2 runs (64 atoms): 130 to 229 s each on 8 vCPUs (AMD EPYC, Intel Xeon).", "HSE06 band edges of the host in our DFT code (16 atoms): 17 s on 16 vCPUs (AMD EPYC).", "HSE06 relaxation of the host's own cell in our DFT code (16 atoms): 30 s on 8 vCPUs (AMD EPYC).", "HSE06 band edges of the host in our DFT code (16 atoms): 30 s on 8 vCPUs (AMD EPYC).", "DD-RSH-CAM single point, with a search for lower states, in our DFT code (64 atoms): 166 s on 8 vCPUs (AMD EPYC).", "DD-RSH-CAM relaxation, with a search for lower states, in our DFT code, 2 runs (64 atoms): 114 to 269 s each on 8 vCPUs (AMD EPYC).", "DD-RSH-CAM band edges of the host in our DFT code (16 atoms): 21 s on 16 vCPUs (AMD EPYC).", "DD-RSH-CAM relaxation of the host's own cell in our DFT code (16 atoms): 45 s on 8 vCPUs (AMD EPYC).", "HSE06 single point of a reference in our DFT code, 2 runs (1 atoms): 11 to 15 s each on 8 vCPUs (AMD EPYC).", "r²SCAN single point, with a search for lower states, in our DFT code, 2 runs (64 atoms): 60 to 62 s each on 8 vCPUs (Intel Xeon).", "r²SCAN single point of a reference in our DFT code, 2 runs (1 atoms): 2 to 3 s each on 8 vCPUs (AMD EPYC)."]}